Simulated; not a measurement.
{"formula": "BaCu2Te2", "space_group": "I4/mmm", "property": "spin–orbit splittings at the band edges", "method": {"name": "r²SCAN with spin–orbit coupling", "program": "dft", "known_error": "In our tests on 11 semiconductors with no atom heavier than tellurium, r²SCAN's split-off energies were typically 5% under the measured ones (in Carrier and Wei, arXiv:cond-mat/0403409), while its gaps are usually too narrow, and its spin splittings have had only one test against measurement (Sakano et al., arXiv:1205.3005)."}, "notes": ["The bands, and so the gap, were made self-consistent with spin–orbit coupling, with no atom moved.", "The crystal has an inversion, which with time reversal keeps every level twofold, so no band's spins are split.", "The remaining notes are on the crystal's structure and ground state.", "The ground state's two gaps alone don't show whether spin–orbit coupling has inverted the bands.", "r²SCAN+rVV10 puts Cu's and Ag's filled d levels too high, so such a compound's gap is typically 0.6 to 1.1 eV too narrow, and can close.", "With spin–orbit coupling a gap in r²SCAN+rVV10 is usually too narrow, unless the bands are inverted, so it needn't be nearer the real one than the gap without."], "caution": "Some of these results are doubtful; see the notes after them.", "structure": {"cell": {"a": 4.248, "c": 14.054}, "sites": [["Ba", "2a", 0, 0, 0], ["Cu", "4d", 0, 0.5, 0.25], ["Te", "4e", 0, 0, 0.3623]], "relaxed_in": "r²SCAN+rVV10", "starting_structure": "a calculated one from the Open Quantum Materials Database"}, "values": {"r²SCAN_gap_without_the_coupling_eV": 0.37, "r²SCAN_gap_with_the_coupling_eV": 0.22, "valence_top_at": "Γ", "conduction_bottom_at": "Γ", "valence_spin_splitting_meV": 0, "valence_spin_splitting_coefficient_α_eV_Å": 0, "conduction_spin_splitting_meV": 0, "conduction_spin_splitting_coefficient_α_eV_Å": 0}, "ground_state": {"method": "r²SCAN+rVV10", "program": "dft", "energy_above_hull_meV_per_atom": 66, "magnetic_order": "none"}, "notes_on_the_results": {"notes": ["In so narrow a gap the coupling may have inverted the bands, which this calculation doesn't check.", "Without the coupling, the valence edge at Γ has three levels within 135 meV. With it, the second pair of levels there lies 111 meV lower than the first, and the third 604 meV lower. The closest fit to one threefold level has a split-off energy of 538 meV. That doesn't count as a value, since the coupling may have carried them past the other edge.", "Without the coupling, the conduction edge isn't a threefold level that lies clear of the other bands, so it gets no split-off energy.", "The remaining notes are on the crystal's structure and ground state.", "Another structure of this formula, one from the Materials Project in space group Pnma, lies 49 meV per atom below the crystal."]}, "run_times": {"this_property": ["r²SCAN single point, 2 runs (5 atoms): 7 s (64 k-points) and 8 s (288 k-points) on 4 vCPUs (AMD EPYC).", "r²SCAN single point with band energies, 2 runs (5 atoms, 200 k-points): 6 s (bands at 3 k-points) and 15 s (bands at 111 k-points) on 4 vCPUs (AMD EPYC).", "r²SCAN+SOC single point with band energies (5 atoms, 147 k-points, with a search for the band edges over many further k-points): 9 s on 16 vCPUs (AMD EPYC).", "Together these used 4.8 vCPU-minutes."]}}